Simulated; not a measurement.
{"formula": "BaTe2F10", "space_group": "C2/c", "property": "point defect", "of": {"defect": "F vacancy", "site": ["F", "8f", 0.1676, 0.0968, 0.4625]}, "method": {"name": "DD-RSH-CAM supercell at one k-point, with the atoms held where r²SCAN+rVV10 left them after a search in PBEsol, and corrected for its size", "program": "VASP 6.6.1, with our DFT code for the band gap and the permittivities, and pydefect 0.10.1 for the correction", "known_error": "Seven anion vacancies' levels were 0.2 eV from measured ones on average."}, "notes": ["Charges from +1 to −1 were calculated, in a supercell of 78 atoms whose images lie 10.0 Å apart. There, at one mean-value k-point, away from Γ, VASP relaxed ten defect structures with PBEsol, and then, with r²SCAN+rVV10, the best at each charge that the defect held. A relaxation stops, often at its first step in the second functional, once it is predicted to gain under 4 meV more in the first or 8 meV in the second, and that gain is counted. One that runs out of steps may have up to 50 meV left. The size correction (after Kumagai and Oba) uses a static permittivity of 6.4 to 10.0 by axis. Of three sites it is on the one that is lowest at a charge of +1, by 0.00 and 0.12 eV in PBEsol. Its other charges were started only there, and on another site its levels may differ. Of the five sites that F has, only three were calculated.", "In our tests on seven alkali halides, DD-RSH-CAM's gap was within 0.45 eV of the measured one in five, and 0.8 and 1.3 eV too wide in the two fluorides. So this gap may be too wide, and levels may lie nearer one edge or both than is given.", "The remaining notes are on the crystal's structure and ground state.", "The gap of a halide in r²SCAN+rVV10 is typically 25 to 35% too narrow, by our tests."], "caution": "Some of these results are doubtful; see the notes after them.", "values": {"host_band_gap_eV": 9.07, "stable_charges": [1, -1], "further_charges_may_be_stable": true, "transition_levels": [{"charges": "+1/-1", "above_valence_band_eV": 5.53, "below_conduction_band_eV": 3.54}]}, "structure": {"cell": {"a": 17.112, "b": 4.816, "c": 9.992, "beta": 111.54}, "sites": [["Ba", "4e", 0, 0.04, 0.25], ["Te", "8f", 0.1606, 0.452, 0.5642], ["F", "8f", 0.061, 0.2538, 0.555], ["F", "8f", 0.0737, 0.4389, 0.8695], ["F", "8f", 0.1094, 0.2747, 0.1522], ["F", "8f", 0.1676, 0.0968, 0.4625], ["F", "8f", 0.2024, 0.2612, 0.7485]], "relaxed_in": "r²SCAN+rVV10", "starting_structure": "a calculated one from the Materials Project"}, "ground_state": {"method": "r²SCAN+rVV10", "program": "our DFT code", "energy_above_hull_meV_per_atom": 0, "magnetic_order": "none"}, "notes_on_the_results": {"notes": ["VASP then ran DD-RSH-CAM on three of the defect's structures and on the perfect cell, with the atoms held. Those are the states that were stable in r²SCAN or might become so, and the hybrid hasn't tested any other charge. The valence-band top is the perfect cell's highest level, moved by r²SCAN's step from its k-point to the true top, and the gap of 9.1 eV is DD-RSH-CAM's by our DFT code. These values leave out spin–orbit coupling, which narrows the ground state's gap by 0.10 eV. DD-RSH-CAM's share of exact exchange falls from 100% at short range to 39% at long range, which is the inverse of the crystal's electronic permittivity, and is half way between at 0.3 Å.", "As the Fermi level rises through the gap, the defect's charge goes from +1 to −1. (+1/−1) lies 5.53 eV above the valence-band top and 3.54 eV below the conduction-band bottom. It takes more than one electron at once, but there the charge 0 lies 0.07 eV higher, so near that a negative U isn't shown.", "Counting from the valence-band top, the study from r²SCAN+rVV10's energies, in HSE06's gap of 6.6 eV, has (+1/−1) at 3.88 eV. That puts (+1/−1) 2.68 eV below HSE06's conduction-band bottom.", "At a charge of +1, one F atom nearby moves 2.3 Å, into the empty site (so that the vacancy is then on that atom's site), and then has 1 Te at 1.96 Å. At a charge of −1, one F atom nearby moves 2.5 Å, into the empty site (so that the vacancy is then on that atom's site), and then has 1 Te at 2.23 Å and 1 Ba at 2.72 Å.", "At a charge of −1, DD-RSH-CAM leaves a force of 2.3 eV/Å, net of any in the perfect cell, on an atom, so that state might gain up to some tenths of an eV by relaxing.", "At a charge of +1 and −1 the vacancy has moved from the site that is named to a neighbouring one, which may be of another kind. Only the nearest neighbours are listed, so longer bonds may be left out."]}, "run_times": {"this_property": ["Our DFT code, r²SCAN DFPT permittivity and Born charges with their ground state (26 atoms, 30 k-points, further k-points of its own for the field's response): 19 s on 16 vCPUs (AMD EPYC).", "Our DFT code, RPA@r²SCAN dielectric matrix at one q-point with its ground state (26 atoms, 3 k-points, 1,598 empty bands, 150 eV screening cutoff): 46 s on 16 vCPUs (AMD EPYC).", "Our DFT code, DD-RSH-CAM single point (26 atoms, 16 k-points): 1.9 min on 16 vCPUs (AMD EPYC).", "Our DFT code, DD-RSH-CAM's screened stand-in single point with band energies (26 atoms, 16 k-points, bands at 4 k-points): 2.5 min on 16 vCPUs (AMD EPYC).", "Our DFT code, r²SCAN single point (26 atoms, 30 k-points): 13 s on 4 vCPUs (AMD EPYC).", "Our DFT code, r²SCAN single point (26 atoms, 108 k-points): 18 s on 16 vCPUs (AMD EPYC).", "Our DFT code, r²SCAN single point with band energies, 3 runs (26 atoms, 30 k-points): from 12 s (bands at 33 k-points) to 14 s (bands at 67 k-points) on 16 vCPUs (AMD EPYC), summing to 39 s.", "Our DFT code, HSE06 single point with band energies (26 atoms, 16 k-points, bands at 4 k-points): 2.2 min on 16 vCPUs (AMD EPYC).", "Our DFT code, r²SCAN single point with band energies (26 atoms, 60 k-points, bands at 4 k-points): 23 s on 4 vCPUs (Intel Xeon 6975P-C).", "Our DFT code, r²SCAN DFPT Γ-point phonons, permittivity and Born charges with their ground state (26 atoms, 30 k-points, further k-points of its own for the field's response): 77 s on 16 vCPUs (AMD EPYC).", "pydefect, finite-size charge corrections, 11 runs: 2 to 4 s each on 4 vCPUs, summing to 25 s.", "Its runs, timed or not, include those on the perfect crystal, and the semilocal search for the defect's structures."]}}